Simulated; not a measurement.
{"formula": "CsFe2F6", "space_group": "C2/m", "property": "electric field gradients and quadrupole couplings", "method": {"name": "r²SCAN+U (U = 2.5 eV on Fe)", "program": "dft", "known_error": "In our tests on 74 crystals, none a known magnet or with a U, 83 quadrupole couplings lay typically 10% from the measured ones, but small ones can be far off, and in four salts with nearly degenerate d orbitals Fe's Mössbauer splittings were mostly 1.6 to 3 times too large."}, "notes": ["The gradients are for atoms at rest. Vzz is the tensor's principal value of largest size. A coupling is the size of eQVzz/h, for the isotope's tabulated quadrupole moment Q (Stone, IAEA, INDC(NDS)-0833, 2021). A site's number counts its element's sites in the structure's order.", "The gradients are those of the magnetic state, whose order, uneven filling of the orbitals or slight distortion can give a site a gradient or an asymmetry that the structure's symmetry forbids. Where it makes a site's atoms differ, the largest is given. An NQR line leaves out the hyperfine field of that order, which would split it.", "The remaining notes are on the crystal's structure and ground state.", "A real form can lie above another if it is made at high pressure or temperature. DFT can also misrank two forms, as r²SCAN puts rutile above anatase, and hcp Co above bcc.", "r²SCAN+U can choose the wrong magnetic order, or give one to a crystal that really has none.", "With a U, an order of the d orbitals can distort a crystal far more than it really does."], "caution": "Some of these results are doubtful; see the notes after them.", "values": {"sites": {"Cs": {"Vzz_1e21_V_per_m2": 0.68, "asymmetry": 0.96, "Vzz_axis": "at 48° to its shortest bond (to F)", "isotope": "133Cs", "quadrupole_coupling_size_MHz": 0.057, "highest_NQR_line_MHz": 0.011}, "Fe1": {"Vzz_1e21_V_per_m2": 18.7, "asymmetry": 0.41}, "Fe2": {"Vzz_1e21_V_per_m2": -1.89, "asymmetry": 0.5}, "Fe3": {"Vzz_1e21_V_per_m2": 8.01, "asymmetry": 0.49}, "F1": {"Vzz_1e21_V_per_m2": 6.94, "asymmetry": 0.36}, "F2": {"Vzz_1e21_V_per_m2": 6.65, "asymmetry": 0.41}, "F3": {"Vzz_1e21_V_per_m2": 8.32, "asymmetry": 0.29}, "F4": {"Vzz_1e21_V_per_m2": 6.76, "asymmetry": 0.42}}}, "structure": {"cell": {"a": 12.674, "b": 7.459, "c": 7.417, "beta": 124.4}, "sites": [["Cs", "4i", 0.3774, 0, 0.6298], ["Fe", "2a", 0, 0, 0], ["Fe", "2c", 0, 0, 0.5], ["Fe", "4e", 0.25, 0.25, 0], ["F", "4i", 0.0753, 0, 0.3357], ["F", "4i", 0.3151, 0, 0.0706], ["F", "8j", 0.1193, 0.1883, 0.6817], ["F", "8j", 0.127, 0.2027, 0.0736]], "relaxed_in": "r²SCAN+U (U = 2.5 eV on Fe)", "starting_structure": "a calculated one from the Materials Project"}, "ground_state": {"method": "r²SCAN+U", "program": "dft", "energy_above_hull_meV_per_atom": 10, "magnetic_order": "ferrimagnetic", "kind_of_order_is_decided_in_this_method": false}, "notes_on_the_results": {"notes": ["Where the asymmetry is near 1, Vzz's sign and axis say little.", "The remaining notes are on the crystal's structure and ground state.", "The crystal's relaxation began in space group I4_1/amd with 18 atoms in the primitive cell, and didn't keep that symmetry.", "The crystal lies 10 meV per atom above another structure of this formula, a measured one (COD 1529267) in space group Pnma.", "The electrons with a U may settle in several states, and this is the lowest that a search found in this cell.", "The crystal comes out as a metal with its U, which suits insulators: a U favours moments, and an order of charges or orbitals that would open a gap can be missed."]}, "run_times": {"this_property": ["r²SCAN+U single point with electric field gradients (18 atoms, 5×5×5 k-mesh, spin-polarised): 42 s on 16 vCPUs (AMD EPYC)."]}}